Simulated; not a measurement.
{"formula": "Ga2TeS2", "space_group": "Cc", "property": "self-trapping of a carrier as a small polaron", "of": {"carrier": "electron"}, "method": {"name": "r²SCAN+rVV10 supercell at one k-point, searched from several distortions in PBEsol, with the carrier's self-interaction avoided by taking its energy from an orbital of the distorted, neutral cell and its forces from a run with a twentieth of it, and corrected for the cell's size", "program": "VASP 6.6.1, with our DFT code for the permittivities, and pydefect 0.10.1 for the correction", "known_error": "In 34 cases in oxides and halides, of which only three were free holes, it agreed with measurement on whether a carrier traps itself."}, "notes": ["A starting distortion around a single atom was calculated for Ga, and for no other element.", "The values leave out spin–orbit coupling.", "The remaining notes are on the crystal's structure and ground state.", "The gap in r²SCAN+rVV10 is typically 20 to 30% too narrow, by our tests.", "With spin–orbit coupling a gap in r²SCAN+rVV10 is usually too narrow, so it needn't be nearer the real one than the gap without."], "caution": "The crystal's structure or ground state is in some doubt; see the notes after the results.", "structure": {"cell": {"a": 11.956, "b": 6.483, "c": 7.385, "beta": 119.77}, "sites": [["Ga", "4a", 0, 0.0707, 0], ["Ga", "4a", 0.1481, 0.4065, 0.4809], ["Te", "4a", 0.3529, 0.3598, 0.0979], ["S", "4a", 0.0313, 0.4126, 0.1149], ["S", "4a", 0.1877, 0.0886, 0.6061]], "relaxed_in": "r²SCAN+rVV10", "starting_structure": "a calculated one from the Open Quantum Materials Database"}, "values": {"trapping_energy_eV": 0.0}, "ground_state": {"method": "r²SCAN+rVV10", "program": "our DFT code", "energy_above_hull_meV_per_atom": 58, "magnetic_order": "none"}, "notes_on_the_results": {"notes": ["The supercell has 50 atoms, and its images lie 10.5 Å apart. In that cell, at one mean-value k-point, away from Γ, VASP relaxed three starting distortions with PBEsol, and then with r²SCAN+rVV10 the two lowest that stayed localised. In r²SCAN+rVV10, at that k-point, the undistorted cell's lowest empty orbital is 58% on Ga, 30% on S and 11% on Te, counting only what lies within spheres about the atoms, which would miss much of it if it is s-like. The electron's level is the energy of the lowest empty orbital of the distorted, neutral cell.", "A localised electron is only metastable, and costs 0.09 eV more than a free one at the conduction-band bottom. So the trapping energy is given as 0, though that cost is within this method's error. Its level lies 0.60 eV below that edge, and the distortion costs 0.69 eV.", "37% of its orbital is on one Ga, with 30% in all on three S and 8% on one Te nearby. The Ga's 3 bonds to S, of 2.21 to 2.38 Å, lengthen by between 0.08 and 0.21 Å, and its bond to Te, of 2.64 Å, lengthens by 0.14 Å.", "These energies already include pydefect's correction for the cell's small size, mostly for the ions' polarisation beyond it. It lowers the electron's energy by 0.09 eV and deepens its level by 0.18 eV, but those parts depend on the supercell, and only the totals belong to the crystal. The correction uses a high-frequency permittivity of 6.6 to 7.0 by axis, and a static permittivity of 9.4 to 14.1 by axis.", "The remaining notes are on the crystal's structure and ground state.", "The crystal lies 58 meV per atom above another structure of this formula, one from the Materials Project in space group I4_1md."]}, "run_times": {"this_property": ["Our DFT code, r²SCAN single point, 2 runs (10 atoms): 8 s (36 k-points) and 23 s (180 k-points) on 4 vCPUs (AMD EPYC).", "Our DFT code, r²SCAN single point with band energies (10 atoms, 36 k-points, bands at 90 k-points): 10 s on 16 vCPUs (AMD EPYC).", "Our DFT code, r²SCAN single point with band energies, 2 runs (10 atoms, 36 k-points): 8 s (bands at 5 k-points) and 11 s (bands at 17 k-points) on 4 vCPUs (AMD EPYC).", "Our DFT code, r²SCAN DFPT Γ-point phonons, permittivity and Born charges with their ground state (10 atoms, 60 k-points, further k-points of its own for the field's response): 44 s on 16 vCPUs (AMD EPYC).", "pydefect, finite-size charge corrections, 5 runs: 2 to 4 s each on 4 vCPUs, summing to 17 s."]}}